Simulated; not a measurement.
{"step": "Ge–Ge + H₂ → Ge–H + H–Ge", "site": "one of the stack's own Ge–Ge bonds", "place": "1.1 Å into the Ge from interface 2, Ge(001) under nitrided GeO₂", "stack": "nitrided GeO₂ on Ge(001)", "series": ["the reactions of one bond (at Ge5–Ge6, one of the stack's own Ge–Ge bonds) in a stack of nitrided GeO₂ on Ge(001), by the reagent"], "model": "The clean cell has 193 atoms and is 11.4 × 11.4 Å in the plane. It repeats 17 Å of Ge and 11 Å of amorphous GeO₂, with no vacuum. In the plane the Ge has r²SCAN's lattice constant (a = 5.677 Å). The film is one small, fully bonded network of about 3.6 g/cm³, which stands in for the glass. It has five N atoms near interface 1 and three near interface 2, but its band edges and permittivity are taken as the pure oxide's. The channel's atoms with one, two and three bonds to O or N number 1, 7 and 0 at interface 1, and 4, 3 and 1 at interface 2. The cell is one of 48 networks that were annealed by switching bonds under a model of springs, with four H atoms on chosen sorts of site. The learned potential PET-MAD relaxed the lowest, and r²SCAN chose among eight for a low energy, a clean gap, a small field in the channel and a usual density. The cell was aged until 47 anneals and pushes with PET-MAD proposed nothing that r²SCAN put 0.01 eV lower. r²SCAN then relaxed its atoms and its period. A real interface has many local structures, and this is only one.", "method": "Plane-wave PAW DFT in our DFT code, with waves that fade out about a cutoff of 510 eV and end at 561, the one k-point (¼, ¼, ¼) and 0.01 eV of Gaussian smearing. A model of springs sketched routes for this step, with its possible partners and the sides from which they meet. A learned potential followed those, and proposed 4 routes. The meta-GGA r²SCAN took a single point at each one's top, and relaxed the ends of each, with all atoms free in a fixed lattice. It ran a climbing-image nudged elastic band of five inner images on 2 of them, and the one with about the lowest top is given, with a preference for the named bonds and for low ends. The screened hybrid HSE06 then relaxed that route's ends and band again. The values in the double range-separated hybrid HISS are single points on HSE06's structures. The values in r²SCAN+rVV10 and the GGA RPBE are single points on r²SCAN's structures. The periodic images of each stage's fitted dipole are removed by this study's own model of layered dielectrics. Every functional's start, top and end were solved with a search for lower electronic states. This is one step at one site of one model, and another mechanism can be lower. The energies have no vibrations, tunnelling or temperature.", "known_errors": "Against 10 measured activation energies of H₂'s reaction with dangling bonds and of the H's loss, with zero-point terms, HSE06 was 0.35 eV off on average (16% of their size). That missed our marks, but beat predicting no change between like cases. The others' mean misses were: HISS 0.36 eV (17%), r²SCAN 0.39 eV (18%). At the Si and Ge of a channel, its barriers counted from H₂ in the gas were on average 0.33 eV too low (21%), and its energies to free an H atom 0.48 eV too high (18%). Some of the measured barriers count from H₂ dissolved in the oxide, which could move that first error by 0.1 eV (6%) either way. Those are all in Si, SiGe, SiC or SiO₂, and no other material's, passivant's or step's energy was checked. In 162 cases drawn at random, a wider search from another seed found a top over 0.1 eV lower in r²SCAN for 11, by up to 1.05 eV (65% of its barrier). In 124 cases, VASP's r²SCAN barrier on the same structures differed by 0.01 eV on average (0.9%).", "conventions": "The reaction energy is the end's less the start's. Each is this route's own local minimum, with the reactants or the products side by side, and their lowest form can lie well under it. Atoms keep their numbers in the clean stack, but for added ones and the site's own H, which follow those, and z runs across the layers. Each near atom is given in one periodic image, so a bond may cross the cell's edge. An IAO charge is an atom's charge in our DFT code's intrinsic atomic orbitals.", "bonds_in_HSE06": {"broken": ["Ge5–Ge6", "H194–H195"], "formed": ["Ge5–H194", "Ge6–H195"]}, "barrier_eV": {"HSE06": 2.65, "HISS": 2.91, "r²SCAN": 2.56, "r²SCAN+rVV10": 2.54, "RPBE": 2.43}, "reverse_barrier_eV": {"HSE06": 1.82, "HISS": 2.19, "r²SCAN": 1.75, "r²SCAN+rVV10": 1.74, "RPBE": 1.36}, "reaction_energy_eV": {"HSE06": 0.83, "HISS": 0.72, "r²SCAN": 0.81, "r²SCAN+rVV10": 0.8, "RPBE": 1.08}, "eV over the neutral site alone and H₂ in the gas": {"start": {"HSE06": 0.32, "HISS": 0.26, "r²SCAN": 0.27, "r²SCAN+rVV10": 0.18, "RPBE": 0.63}, "top": {"HSE06": 2.98, "HISS": 3.17, "r²SCAN": 2.83, "r²SCAN+rVV10": 2.72, "RPBE": 3.07}, "end": {"HSE06": 1.15, "HISS": 0.98, "r²SCAN": 1.08, "r²SCAN+rVV10": 0.98, "RPBE": 1.71}}, "agreement_of_the_functionals": {"spread_of_the_barrier": "0.48 eV, or 18% of HSE06's barrier", "all_give_the_reaction_energy_one_sign": true}, "paths": {"HSE06": {"distance_along_it_angstrom": [0.0, 1.46, 3.72, 5.55, 7.33, 10.72, 12.46], "uncorrected_energy_eV": [0.0, 0.14, 0.55, 0.55, 2.65, 0.99, 0.83], "lengths_angstrom": {"Ge5–Ge6": [2.47, 2.47, 2.47, 2.49, 2.91, 3.6, 3.69], "Ge5–H194": [4.52, 4.59, 3.32, 2.45, 1.75, 1.55, 1.55], "Ge6–H195": [5.87, 4.64, 3.3, 2.79, 1.76, 1.5, 1.52], "H194–H195": [0.74, 0.74, 0.74, 0.74, 1.2, 3.68, 3.81]}}, "r²SCAN": {"distance_along_it_angstrom": [0.0, 2.1, 4.52, 5.69, 7.46, 9.96, 12.49], "uncorrected_energy_eV": [0.0, 0.36, 0.5, 0.57, 2.56, 1.12, 0.81], "lengths_angstrom": {"Ge5–Ge6": [2.47, 2.47, 2.49, 2.49, 2.93, 3.44, 3.71], "Ge5–H194": [4.51, 3.28, 2.93, 2.46, 1.75, 1.58, 1.54], "Ge6–H195": [5.85, 4.44, 2.53, 2.76, 1.74, 1.5, 1.52], "H194–H195": [0.74, 0.74, 0.74, 0.74, 1.18, 3.18, 3.82]}}}, "hydrogen's_vibrations_in_r²SCAN": {"moving_atoms_with_all_others_held": ["H194", "H195"], "harmonic_modes_per_cm": {"start": [232, 285, 419, 504, 552, 4401], "top": ["1137i", 689, 934, 1118, 1379, 1510], "end": [626, 715, 756, 793, 2022, 2113], "H₂ in the gas": [4437]}, "zero_point_energy_to_add_eV": {"barrier": {"H": -0.047, "D": -0.033}, "top_over_H₂_in_the_gas": {"H": 0.07, "D": 0.05}, "reverse_barrier": {"H": -0.086, "D": -0.061}, "reaction_energy": {"H": 0.039, "D": 0.028}}}, "rates": {"about": "Estimates as (kT/h) exp(−barrier/kT), with any zero-point term above, and with no entropy or tunnelling. They are for atoms that already lie as at that end, so the supply of a reactant isn't in them. A barrier under 0.15 eV has none, nor has a path with no top between its ends, or an end that is held or that lies over a dip. The isotope ratio is from the harmonic partition functions of the modes above. An error of 0.1 eV is a factor of 18 at 125 °C, and of 6 at 400 °C.", "forward at 125 °C": {"log10_per_second": {"HSE06": -20.0, "HISS": -23.3, "r²SCAN": -18.9, "r²SCAN+rVV10": -18.6, "RPBE": -17.2}, "spread_in_decades": 6.1, "rate_over_that_with_D_for_every_moving_H": 2.9}, "forward at 400 °C": {"log10_per_second": {"HSE06": -6.3, "HISS": -8.3, "r²SCAN": -5.7, "r²SCAN+rVV10": -5.5, "RPBE": -4.7}, "spread_in_decades": 3.6, "rate_over_that_with_D_for_every_moving_H": 2.4}, "reverse at 125 °C": {"log10_per_second": {"HSE06": -9.0, "HISS": -13.7, "r²SCAN": -8.1, "r²SCAN+rVV10": -8.0, "RPBE": -3.2}, "spread_in_decades": 10.5, "rate_over_that_with_D_for_every_moving_H": 2.4}, "reverse at 400 °C": {"log10_per_second": {"HSE06": 0.2, "HISS": -2.6, "r²SCAN": 0.7, "r²SCAN+rVV10": 0.8, "RPBE": 3.6}, "spread_in_decades": 6.2, "rate_over_that_with_D_for_every_moving_H": 1.9}}, "electrons_in_HSE06": {"gap of Ge, eV": 0.67, "start": {"iao_charges": {"H194": -0.03, "H195": 0.02, "Ge5": 0.37, "Ge6": 0.47}}, "top": {"iao_charges": {"H194": 0.03, "H195": -0.15, "Ge5": 0.43, "Ge6": 0.58}}, "end": {"iao_charges": {"H194": -0.12, "H195": -0.07, "Ge5": 0.51, "Ge6": 0.59}}}, "ends_in_HSE06": {"start": [{"atom": "H194", "bonds_angstrom": {"H195": 0.742}}, {"atom": "H195", "bonds_angstrom": {"H194": 0.742}}, {"atom": "Ge5", "bonds_angstrom": {"N106": 1.854, "Ge13": 2.413, "Ge14": 2.435, "Ge6": 2.473}, "bond_angles_degrees": [95.9, 100.9, 108.4, 111.4, 114.3, 123.6]}, {"atom": "Ge6", "bonds_angstrom": {"O174": 1.809, "Ge9": 2.425, "Ge16": 2.468, "Ge5": 2.473}, "bond_angles_degrees": [95.5, 102.6, 109.6, 110.9, 110.9, 125.4]}], "end": [{"atom": "H194", "bonds_angstrom": {"Ge5": 1.547}}, {"atom": "H195", "bonds_angstrom": {"Ge6": 1.522}}, {"atom": "Ge5", "bonds_angstrom": {"H194": 1.547, "N106": 1.836, "Ge13": 2.395, "Ge14": 2.428}, "bond_angles_degrees": [95.5, 96.1, 103.2, 112.0, 118.0, 123.8]}, {"atom": "Ge6", "bonds_angstrom": {"H195": 1.522, "O174": 1.799, "Ge9": 2.42, "Ge16": 2.585}, "bond_angles_degrees": [97.4, 98.3, 103.6, 107.9, 122.4, 124.1]}]}, "near_atoms_in_HSE06_angstrom": {"start": {"H195": [-3.25, 0.07, -2.52], "H194": [-2.85, -0.27, -2.0], "Ge6": [1.29, -0.91, 1.06], "O174": [1.52, -1.04, -0.73], "N107": [-0.37, -0.3, -2.63], "Ge134": [0.26, -1.72, -1.74], "Ge16": [0.36, 1.05, 2.24], "O161": [-2.62, 0.98, 0.22], "Ge5": [-0.57, -2.53, 1.17], "N106": [-0.96, -2.5, -0.64], "O138": [1.72, 1.5, -2.39], "H108": [-1.18, -0.43, -3.21], "O149": [3.24, 1.75, 0.2], "Ge13": [-2.46, -1.62, 2.37], "Ge21": [-1.05, -0.21, 3.8], "Ge133": [2.98, 2.22, -1.46], "Ge2": [-3.81, -0.09, 1.01], "Ge9": [3.25, -1.76, 2.21], "Ge119": [-2.32, -3.52, -1.26], "O176": [-3.74, -2.68, -1.83], "Ge14": [0.51, -4.41, 2.29], "O148": [-4.97, -0.78, -0.15], "Ge22": [1.87, -3.05, 3.79], "O166": [-2.65, -4.48, 0.17], "O165": [4.52, 1.83, -2.17], "Ge3": [4.59, 2.62, 1.02], "Ge131": [-5.28, -1.89, -1.47], "O150": [-4.56, 1.24, -3.63], "O179": [5.31, -0.93, -2.78], "Ge128": [5.16, 0.72, -3.34]}, "top, those over 0.1 Å from the start": {"H195": [0.0, 0.0, 0.0], "H194": [-0.28, -0.93, 0.71], "Ge6": [1.43, -0.61, 0.83], "O174": [1.7, -1.49, -0.76], "N107": [-0.47, -0.34, -2.48], "Ge134": [0.29, -1.82, -1.77], "Ge16": [0.39, 1.12, 2.33], "Ge5": [-0.69, -2.58, 1.13], "N106": [-0.91, -2.69, -0.69], "O138": [1.69, 1.31, -2.2], "H108": [-1.4, -0.49, -2.87], "Ge9": [3.28, -1.69, 2.1], "O176": [-3.66, -2.54, -1.91], "Ge22": [1.89, -2.93, 3.75], "O166": [-2.77, -4.44, 0.11], "O150": [-4.51, 1.18, -3.45]}, "end, those over 0.1 Å from the start": {"H195": [3.32, 0.11, -0.11], "H194": [0.26, -1.57, 1.41], "Ge6": [2.1, -0.45, 0.59], "O174": [1.56, -1.55, -0.73], "N107": [-0.69, -0.2, -2.2], "Ge134": [0.13, -1.74, -1.69], "Ge16": [0.5, 1.02, 1.99], "Ge5": [-0.77, -2.69, 1.17], "N106": [-1.05, -2.63, -0.65], "O138": [1.62, 1.25, -1.82], "H108": [-1.7, -0.29, -2.14], "O149": [3.12, 2.3, 0.35], "Ge21": [-0.98, -0.2, 3.64], "Ge133": [2.87, 2.35, -1.37], "Ge119": [-2.44, -3.53, -1.32], "O176": [-3.74, -2.5, -1.88], "O166": [-2.81, -4.43, 0.13], "O165": [4.38, 1.84, -2.04], "Ge3": [4.65, 2.8, 1.13], "O150": [-4.58, 1.24, -3.3], "O179": [5.18, -0.92, -2.72], "Ge128": [5.1, 0.76, -3.19]}}, "other_routes_in_r²SCAN": ["Its top lies 0.36 eV under the given one's, and in it Ge8–Ge11 also breaks, Ge5–H195 also forms, Ge8–H194 also forms and Ge5–H194 doesn't change as named."], "run_times": ["r²SCAN relaxation in our DFT code (193 atoms): 110 s on 16 vCPUs (AMD EPYC).", "r²SCAN single point with a search for lower states in our DFT code, 4 runs (193 to 195 atoms): 179 to 355 s each on 16 vCPUs (AMD EPYC, Intel Xeon).", "sketches of the reaction's routes from a model of springs: 3 s on 2 vCPUs (AMD EPYC).", "searches for saddles and their ends with a learned potential, and not DFT (195 atoms): 88 s on one shared H100.", "r²SCAN single point in our DFT code, 4 runs (195 atoms): 64 to 71 s each on 16 vCPUs (AMD EPYC).", "r²SCAN relaxation of a reaction's end in our DFT code, 8 runs (195 atoms): 158 to 305 s each on 16 vCPUs (AMD EPYC).", "r²SCAN elastic band in our DFT code, 2 runs (195 atoms): 672 to 1,477 s each on 32 vCPUs (AMD EPYC).", "HSE06 relaxation in our DFT code (193 atoms): 240 s on 32 vCPUs (AMD EPYC).", "HSE06 single point with a search for lower states in our DFT code, 2 runs (193 to 195 atoms): 41 to 44 s each on one H100.", "HSE06 relaxation of a reaction's end in our DFT code, 2 runs (195 atoms): 20 to 24 s each on one H200.", "HSE06 elastic band in our DFT code (195 atoms): 163 s on one H100.", "HSE06 single point with a search for lower states in our DFT code, 2 runs (195 atoms): 43 to 44 s each on one H200.", "HISS single point with a search for lower states in our DFT code, 2 runs (195 atoms): 58 to 71 s each on one H200.", "HISS single point with a search for lower states in our DFT code, 2 runs (193 to 195 atoms): 66 to 73 s each on one H100.", "RPBE single point with a search for lower states in our DFT code, 4 runs (193 to 195 atoms): 207 to 296 s each on 16 vCPUs (AMD EPYC).", "r²SCAN+rVV10 single point with a search for lower states in our DFT code, 4 runs (193 to 195 atoms): 243 to 279 s each on 16 vCPUs (AMD EPYC).", "r²SCAN displacements of hydrogen in our DFT code, 3 runs (195 atoms): 527 to 643 s each on 16 vCPUs (AMD EPYC, Intel Xeon)."]}